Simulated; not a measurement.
{"formula": "(NH4)2MgF4", "space_group": "P2_1/c", "property": "band gap", "method": {"name": "HSE06, without phonons or spin–orbit coupling, but for the values that name the coupling", "program": "dft"}, "structure": {"cell": {"a": 7.24, "b": 5.687, "c": 5.641, "beta": 108.67}, "sites": [["N", "4e", 0.3133, 0.5033, 0.1311], ["H", "4e", 0.2102, 0.0921, 0.6809], ["H", "4e", 0.288, 0.6809, 0.1446], ["H", "4e", 0.2977, 0.0291, 0.4461], ["H", "4e", 0.453, 0.0331, 0.7434], ["Mg", "2a", 0, 0, 0], ["F", "4e", 0.0154, 0.2335, 0.7397], ["F", "4e", 0.289, 0.5188, 0.6307]], "relaxed_in": "r²SCAN+rVV10", "starting_structure": "a calculated one from the Materials Project"}, "values": {"band_gap_eV": 8.63, "gap_type": "direct", "valence_top_at": "Γ", "conduction_bottom_at": "Γ", "least_direct_gap_eV": 8.63, "band_gap_with_spin_orbit_eV": 8.63}, "ground_state": {"method": "r²SCAN+rVV10", "program": "dft", "energy_above_hull_meV_per_atom": 0, "band_gap_eV": 7.06, "magnetic_order": "none"}, "notes_on_the_results": {"notes": ["Spin–orbit coupling doesn't change the gap in r²SCAN on this structure, and so is taken not to change HSE06's.", "The remaining notes are on the crystal's structure and ground state.", "The crystal's relaxation began in space group P2_1/c with 60 atoms in the primitive cell, and ended within 0.03 Å of a smaller cell in that group."], "on_the_method": {"known_error": "In our tests on 19 halides to which it gave over 6 eV, HSE06 was 2 eV narrower than the measured gap on average."}}, "run_times": {"this_property": ["HSE06 single point with band energies (30 atoms, 24 k-points, bands at 4 k-points): 17 s on 16 vCPUs (AMD EPYC).", "r²SCAN single point (30 atoms, 48 k-points): 9 s on 4 vCPUs (AMD EPYC).", "r²SCAN single point (30 atoms, 180 k-points): 8 s on 16 vCPUs (AMD EPYC).", "r²SCAN single point with band energies (30 atoms, 48 k-points, bands at 102 k-points): 10 s on 16 vCPUs (AMD EPYC).", "r²SCAN single point with band energies (30 atoms, 48 k-points, bands at 5 k-points): 11 s on 4 vCPUs (AMD EPYC).", "r²SCAN+SOC single point with band energies (30 atoms, 48 k-points, with a search for the band edges over many further k-points): 10 s on 16 vCPUs (AMD EPYC).", "Together these used 13 vCPU-minutes.", "Of these, the runs added for a study of the band edges with spin–orbit coupling (methods run: r²SCAN, r²SCAN+SOC) used 8.8 vCPU-minutes.", "A calculation may also rest on runs that weren't added for it."]}}